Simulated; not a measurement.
{"formula": "TlAlGeS3", "space_group": "P2_1/m", "property": "point defect", "of": {"defect": "S vacancy", "site": ["S", "2e", 0.6422, 0.25, 0.3962]}, "method": {"name": "HSE06 supercell at one k-point, with the atoms held where r²SCAN left them after a search in PBEsol, and corrected for its size", "program": "VASP 6.6.1, with our DFT code for the band gap and the permittivities, our DFT code for the step to the valence-band top, and pydefect 0.10.1 for the correction", "known_error": "Seven anion vacancies' levels were 0.5 eV from measured ones on average. Any check of this hybrid's levels against measurement, here or in the notes, used r²SCAN's step from the supercell's highest filled level to the valence-band top. None was repeated with the hybrid's own step, which is used here. That step is calculated in our DFT code, and is taken to be the same in VASP."}, "notes": ["Charges from +2 to 0 were calculated, in a supercell of 48 atoms whose images lie 10.5 Å apart. There, at one mean-value k-point, away from Γ, VASP relaxed nine defect structures with PBEsol, and then, with r²SCAN, the best at each charge that the defect held. A relaxation stops, often at its first step in the second functional, once it is predicted to gain under 4 meV more in the first or 8 meV in the second, and that gain is counted. One that runs out of steps may have up to 50 meV left. The size correction (after Kumagai and Oba) uses a static permittivity of 14 to 29 by axis. Of three sites it is on the one that is lowest at a charge of +2, by 0.19 and 0.33 eV in PBEsol. Its other charges were started only there, and on another site its levels may differ.", "The remaining notes are on the crystal's structure and ground state.", "With spin–orbit coupling a gap in r²SCAN is usually too narrow, so it needn't be nearer the real one than the gap without."], "caution": "Some of these results are doubtful; see the notes after them.", "structure": {"cell": {"a": 8.073, "b": 3.593, "c": 10.081, "beta": 110.19}, "sites": [["Tl", "2e", 0.2228, 0.25, 0.2556], ["Al", "2e", 0.6257, 0.25, 0.1481], ["Ge", "2e", 0.1456, 0.25, 0.5592], ["S", "2e", 0.152, 0.25, 0.7917], ["S", "2e", 0.5937, 0.25, 0.9055], ["S", "2e", 0.6422, 0.25, 0.3962]], "relaxed_in": "r²SCAN", "starting_structure": "a calculated one from the Open Quantum Materials Database"}, "values": {"host_band_gap_eV": 1.11, "stable_charges": [2, 1, 0], "further_charges_may_be_stable": true, "transition_levels": [{"charges": "+2/+1", "above_valence_band_eV": 0.3, "below_conduction_band_eV": 0.81}, {"charges": "+1/0", "above_valence_band_eV": 0.44, "below_conduction_band_eV": 0.67}]}, "ground_state": {"method": "r²SCAN", "program": "our DFT code", "energy_above_hull_meV_per_atom": 59, "magnetic_order": "none"}, "notes_on_the_results": {"notes": ["VASP then ran HSE06 on three of the defect's structures and on the perfect cell, with the atoms held. Those are the states that were stable in r²SCAN or might become so, and the hybrid hasn't tested any other charge. The valence-band top is the perfect cell's highest level, moved by HSE06's own step from its k-point to the true top, and the gap of 1.1 eV is HSE06's by our DFT code. These values leave out spin–orbit coupling, which narrows the ground state's gap by 0.20 eV. The step from the perfect cell's highest filled level to the valence-band top is 0.22 eV, by two HSE06 runs in our DFT code on r²SCAN's structures: the perfect supercell at its one k-point, and the crystal's own cell on a k-mesh. Having only one k-point shifts that level, usually downwards through the exact exchange, and counting the step from it cancels that error.", "As the Fermi level rises through the gap, the defect's charge seems to go from +2 to +1, then 0. (+2/+1) lies 0.30 eV above the valence-band top and 0.81 eV below the conduction-band bottom. (+1/0) lies 0.44 eV above the valence-band top and 0.67 eV below the conduction-band bottom. No negative state was found to be stable in the gap.", "Counting from the valence-band top, the study from r²SCAN's energies, in the same gap, has (+1/0) at 0.40 eV.", "At a charge of +2, its 2 nearest Ge (at first 2.42 Å away) move about 0.05 Å inwards, and its nearest Al (at first 2.46 Å away) moves about 0.3 Å outwards. At a charge of +1, with one unpaired electron and 68% of the atoms' spin on three Ge and two S, its 2 nearest Ge (at first 2.42 Å away) move about 0.2 Å inwards, and its nearest Al (at first 2.46 Å away) moves about 0.3 Å outwards. At a charge of 0, its 2 nearest Ge (at first 2.42 Å away) move about 0.25 Å inwards, and its nearest Al (at first 2.46 Å away) moves about 0.25 Å outwards.", "No run was made at a negative charge, since the search stops where PBEsol shows no level of the defect's own for more electrons, so such a state isn't ruled out.", "The study in r²SCAN has these doubts, which the hybrid hasn't tested. A separate search, for the crystal's doping limits, found this defect lower, with a formation energy at the valence-band top of 2.38 eV at a charge of −1 and 3.12 eV at −2, though perhaps on another site. So a stable charge or a level may be missing or wrong here.", "The charge +1 is stable by only 0.07 eV, which is within this method's error, so it may not be stable at all.", "The remaining notes are on the crystal's structure and ground state.", "Without spin–orbit coupling, a narrow gap in r²SCAN of a compound of Sb, Te, Hg or Tl can be too wide as well as too narrow."]}, "run_times": {"this_property": ["Our DFT code, r²SCAN single point, 2 runs (12 atoms): 10 s (40 k-points) and 19 s (144 k-points) on 4 vCPUs (Intel Xeon).", "Our DFT code, HSE06 single point with band energies (12 atoms, 70 k-points, bands at 5 k-points): 5.9 min on 16 vCPUs (Intel Xeon).", "Our DFT code, r²SCAN single point with band energies (12 atoms, 70 k-points, bands at 4 k-points): 11 s on 4 vCPUs (Intel Xeon).", "Our DFT code, r²SCAN DFPT Γ-point phonons, permittivity and Born charges with their ground state (12 atoms, 72 k-points, further k-points of its own for the field's response): 58 s on 16 vCPUs (AMD EPYC).", "Our DFT code, r²SCAN DFPT Γ-point phonons with their ground state (12 atoms, 336 k-points): 74 s on 16 vCPUs (Intel Xeon).", "pydefect, finite-size charge corrections, 10 runs: 2 to 3 s each on 4 vCPUs (AMD EPYC), summing to 23 s.", "Our DFT code, HSE06 single point of the perfect supercell for the step to the valence-band top (48 atoms, 1 k-point): 27 s on 16 vCPUs (Intel Xeon).", "Our DFT code, HSE06 single point with band edges for the step to the valence-band top (12 atoms, 84 k-points): 31 s on 16 vCPUs (Intel Xeon).", "Its runs, timed or not, include those on the perfect crystal, and the semilocal search for the defect's structures."]}}